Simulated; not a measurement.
{"material": "amorphous SiO₂/largely crystalline HfO₂ with an oxide layer of 75% Ba and 25% Po", "family": "dipole layers between amorphous silica and largely crystalline hafnia", "design": {"dopant": "Ba", "codopant": "Po", "share": 25}, "added_cations_1e14_per_cm2": {"Ba": 5.44, "Po": 1.81}, "method": "Learned potentials made this structure. NEP89 quenched the two films, and PET-MAD relaxed them, and then, with every mass set to 25 u, melted the middle of the stack at 5000 K, held it at 3200 K for 4.5 ps, cooled it to 1400 K in 9 ps and then to 100 K, and relaxed it. r²SCAN at 500 eV (PAW, Γ point, dipole correction) then relaxed it for up to 12 steps, towards 0.12 eV/Å. Atoms tagged 0 stayed where the potentials put them, and those tagged 2 moved as one body. The undoped stacks' and crystalline oxides' values were calculated beforehand in the DFT code, with the same PAW files. A threshold shift is the vacuum step of a blank, which is the same stack with a layer of HfO₂, less this stack's.", "check_against_measurements": "This method missed its check: for six elements, differences between mean shifts were 0.32 V off, where 0.25 was allowed and predicting no change gives 0.44. That supports a large change's direction, and not its size. The other quantities are unchecked. No measured shift was compared for Ba. No measured shift was compared for Po.", "limits": "There is no silicon channel, gate metal or fixed charge, and the layer was put at the interface by hand. The potentials have no explicit long-range electrostatics. PET-MAD's energies favour large dipoles more than r²SCAN's do, so it probably exaggerates differences between layers. The slab's free faces can set its gap. The melt's height is fixed by an assumed volume for each oxide, which the added thickness mostly repeats.", "note": "This is one small glass. Its step scatters from glass to glass by 0.6 to 1.2 V, depending on the layer, so only the mean of many is a prediction. A state's shares are as the DFT code divides it among the atoms, and another division would give other shares.", "zero_of_the_shifts": "The blank only adds HfO₂ to HfO₂, which should shift nothing, yet its vacuum step lies 0.26 ± 0.05 V from that of the stack with no layer, for an unknown cause. So the zero of these shifts is unsure by about that much, and those from the blank were mostly more negative than the measured ones.", "threshold_shift_of_all_cells_V": {"mean": -1.208, "standard_error": 0.083, "cells": 128, "mean_from_the_stack_with_no_layer": -0.944}, "r2SCAN": {"vacuum_step_hafnia_less_silica_eV": -0.27, "slab_gap_eV": 3.533, "highest_filled_state_shares": {"O": 0.93, "Si": 0.0, "Hf": 0.05, "Po": 0.0, "Ba": 0.02}, "lowest_empty_state_shares": {"O": 0.5, "Si": 0.01, "Hf": 0.04, "Po": 0.36, "Ba": 0.09}, "threshold_shift_V": -0.681, "largest_force_left_eV_per_angstrom": 0.05, "dopants": {"Ba": {"effective_coordination_number": 5.38, "oxygen_bond_angstrom": 2.667, "share_of_its_oxygens_on_Si": 0.5, "share_of_its_oxygens_on_Hf": 0.5}, "Po": {"effective_coordination_number": 3.95, "oxygen_bond_angstrom": 2.122, "share_of_its_oxygens_on_Si": 0.29, "share_of_its_oxygens_on_Hf": 0.57}}, "Si_O_Si_bridges": 44, "oxygens_on_one_Si": 8, "O_O_bonds": 0}, "structure_from_the_learned_potentials": {"cell_angstrom": [10.5, 10.5, 30.0], "elements": "O O O O Si O O Si O O O Si O O Si O O Si O O O O O O O O O O Si O Si O Si O O Si O Si O O O O Si O Si O O Si O O Si Si Si O O Si O O O O O Si Si O Si Si O Si Si Si O O O O O O O O O O Hf Hf Hf Hf Hf O Hf O O Hf Hf O O O O O O O O Hf O O O Hf Hf O Hf O O Hf Hf O Hf O O Hf O O O O O O Hf O O Hf Hf Hf O O Hf Hf Hf O Hf O O O O O O O O O O O Po O O Ba Ba O Ba O O Po O O Ba Ba Ba O", "tags": "010000101011000010001100101101100111011101101010101010001111111000110110212121212221211122121222221122121221111222212111122112112111222211111221111111111111111111", "positions_angstrom": [[1.927, 1.31, 7.875], [5.084, 0.722, 13.646], [3.949, 4.829, 6.104], [0.362, 1.265, 5.754], [1.901, 1.433, 6.242], [4.692, 8.739, 5.62], [6.452, 6.647, 12.307], [2.369, 4.428, 6.234], [1.216, 1.565, 12.48], [0.579, 6.617, 7.678], [0.744, 6.571, 12.129], [3.681, 7.298, 10.696], [9.398, 4.539, 7.455], [5.057, 4.369, 8.305], [8.849, 8.543, 6.3], [2.846, 0.21, 5.728], [1.157, 9.085, 12.276], [0.757, 1.27, 8.992], [10.086, 7.746, 5.579], [2.122, 8.178, 6.099], [7.799, 0.326, 14.203], [8.819, 5.705, 11.731], [7.41, 8.107, 5.667], [7.438, 3.297, 8.68], [3.708, 5.69, 10.8], [5.612, 6.641, 6.914], [4.779, 7.832, 9.615], [2.293, 8.011, 10.218], [5.364, 5.053, 6.874], [0.271, 4.026, 12.085], [4.06, 4.244, 11.527], [6.166, 9.104, 7.738], [8.04, 3.655, 7.203], [2.756, 3.276, 11.31], [0.096, 5.269, 9.794], [8.696, 8.564, 9.438], [9.86, 1.13, 8.187], [0.879, 7.713, 13.322], [5.19, 3.369, 10.641], [0.672, 2.49, 10.011], [2.357, 2.89, 5.681], [8.026, 9.998, 9.9], [7.461, 6.282, 11.112], [6.804, 4.389, 6.393], [1.194, 2.829, 11.539], [1.598, 4.3, 7.69], [6.441, 9.179, 11.986], [5.981, 8.136, 6.43], [6.91, 1.153, 11.779], [1.528, 5.65, 5.479], [6.666, 1.156, 13.46], [9.491, 1.085, 6.6], [6.134, 3.975, 9.454], [8.904, 10.156, 6.148], [3.611, 9.394, 7.926], [0.962, 7.053, 6.161], [4.416, 4.403, 13.067], [10.14, 8.396, 10.132], [7.727, 7.517, 10.132], [1.193, 10.442, 9.927], [6.787, 5.25, 10.127], [6.772, 10.312, 10.889], [5.64, 7.981, 12.763], [8.875, 8.168, 7.874], [4.966, 9.235, 8.817], [0.256, 5.11, 8.193], [4.123, 7.998, 12.105], [10.37, 5.434, 11.403], [3.306, 9.262, 6.326], [1.041, 8.966, 10.638], [5.401, 10.391, 9.897], [8.444, 2.309, 6.38], [2.522, 6.632, 24.459], [2.546, 5.768, 20.84], [2.518, 1.382, 24.462], [0.926, 8.504, 19.256], [6.02, 9.072, 24.517], [1.115, 5.866, 18.708], [4.267, 1.422, 22.507], [3.854, 8.446, 19.714], [9.521, 5.26, 22.987], [4.27, 2.675, 24.091], [0.772, 7.924, 24.089], [1.387, 2.273, 17.065], [7.769, 7.925, 24.089], [4.233, 0.369, 18.817], [0.571, 6.768, 20.395], [4.238, 3.072, 18.886], [7.77, 1.424, 22.506], [0.771, 2.674, 24.09], [0.929, 1.697, 20.347], [2.521, 9.072, 24.521], [9.403, 8.021, 20.591], [0.772, 4.146, 22.701], [0.766, 1.423, 22.505], [2.521, 3.823, 24.519], [9.519, 6.629, 24.459], [7.768, 6.674, 22.504], [1.202, 0.728, 18.549], [2.494, 9.677, 18.854], [6.019, 6.631, 24.459], [9.521, 3.82, 24.512], [0.759, 3.136, 18.93], [2.523, 0.01, 22.992], [9.434, 9.341, 18.91], [6.02, 1.382, 24.462], [6.02, 5.261, 22.988], [2.533, 1.089, 15.848], [9.552, 5.467, 20.816], [7.928, 6.617, 20.023], [4.201, 1.711, 20.399], [7.77, 9.397, 22.701], [6.02, 0.011, 22.991], [9.521, 9.069, 24.512], [6.021, 3.822, 24.516], [7.555, 1.385, 20.316], [4.268, 6.672, 22.502], [6.245, 7.814, 20.117], [2.532, 2.928, 20.701], [7.597, 10.322, 18.968], [6.054, 5.391, 20.852], [4.27, 4.145, 22.702], [4.27, 7.923, 24.089], [4.319, 5.596, 18.78], [10.33, 2.389, 15.999], [7.771, 2.675, 24.09], [5.73, 9.457, 19.078], [5.987, 4.069, 19.248], [4.27, 9.395, 22.702], [7.463, 2.632, 18.801], [2.492, 4.381, 19.049], [4.451, 6.71, 20.412], [9.522, 0.01, 22.989], [0.774, 9.397, 22.703], [2.521, 5.26, 22.989], [7.77, 4.147, 22.7], [5.904, 0.194, 20.84], [9.879, 9.567, 17.013], [5.316, 1.456, 16.342], [9.553, 0.693, 20.59], [2.421, 3.98, 17.021], [9.521, 1.378, 24.462], [0.769, 6.671, 22.505], [7.428, 5.294, 18.574], [5.648, 4.463, 16.045], [6.641, 2.705, 14.069], [4.221, 10.292, 15.831], [10.042, 8.066, 14.15], [2.06, 7.399, 14.354], [7.809, 8.646, 15.677], [4.141, 6.606, 15.974], [5.566, 8.093, 14.335], [0.628, 7.35, 16.608], [5.965, 2.716, 20.794], [8.47, 7.7, 18.307], [4.762, 3.073, 14.943], [2.812, 9.0, 17.015], [5.583, 9.075, 17.119], [10.419, 0.381, 14.364], [3.425, 0.5, 11.792], [8.137, 3.468, 16.526], [2.46, 0.303, 20.815]]}, "structure_after_r2SCAN": {"cell_angstrom": [10.5, 10.5, 30.0], "elements": "O O O O Si O O Si O O O Si O O Si O O Si O O O O O O O O O O Si O Si O Si O O Si O Si O O O O Si O Si O O Si O O Si Si Si O O Si O O O O O Si Si O Si Si O Si Si Si O O O O O O O O O O Hf Hf Hf Hf Hf O Hf O O Hf Hf O O O O O O O O Hf O O O Hf Hf O Hf O O Hf Hf O Hf O O Hf O O O O O O Hf O O Hf Hf Hf O O Hf Hf Hf O Hf O O O O O O O O O O O Po O O Ba Ba O Ba O O Po O O Ba Ba Ba O", "tags": "010000101011000010001100101101100111011101101010101010001111111000110110212121212221211122121222221122121221111222212111122112112111222211111221111111111111111111", "positions_angstrom": [[1.927, 1.31, 7.875], [5.225, 1.024, 13.454], [3.949, 4.829, 6.104], [0.362, 1.265, 5.754], [1.901, 1.433, 6.242], [4.692, 8.739, 5.62], [6.453, 6.714, 12.269], [2.369, 4.428, 6.234], [1.27, 1.563, 12.402], [0.579, 6.617, 7.678], [0.734, 6.581, 12.012], [3.69, 7.313, 10.644], [9.398, 4.539, 7.455], [5.057, 4.369, 8.305], [8.849, 8.543, 6.3], [2.846, 0.21, 5.728], [1.183, 9.105, 12.182], [0.757, 1.27, 8.992], [10.086, 7.746, 5.579], [2.122, 8.178, 6.099], [7.89, 0.345, 13.924], [8.792, 5.656, 11.743], [7.41, 8.107, 5.667], [7.438, 3.297, 8.68], [3.724, 5.72, 10.782], [5.612, 6.641, 6.914], [4.816, 7.823, 9.585], [2.31, 8.006, 10.131], [5.364, 5.053, 6.874], [0.279, 4.021, 12.074], [4.077, 4.298, 11.566], [6.166, 9.104, 7.738], [8.04, 3.655, 7.203], [2.778, 3.332, 11.299], [0.055, 5.25, 9.778], [8.718, 8.586, 9.422], [9.86, 1.13, 8.187], [0.878, 7.739, 13.176], [5.224, 3.429, 10.681], [0.694, 2.515, 9.98], [2.357, 2.89, 5.681], [8.046, 10.028, 9.808], [7.471, 6.295, 11.095], [6.804, 4.389, 6.393], [1.23, 2.853, 11.506], [1.598, 4.3, 7.69], [6.448, 9.282, 11.89], [5.981, 8.136, 6.43], [7.029, 1.279, 11.586], [1.528, 5.65, 5.479], [6.835, 1.329, 13.271], [9.491, 1.085, 6.6], [6.142, 3.996, 9.46], [8.904, 10.156, 6.148], [3.611, 9.394, 7.926], [0.962, 7.053, 6.161], [4.408, 4.49, 13.102], [10.175, 8.426, 10.066], [7.785, 7.549, 10.165], [1.226, 10.46, 9.891], [6.793, 5.314, 10.058], [6.803, 10.401, 10.785], [5.656, 8.08, 12.65], [8.875, 8.168, 7.874], [4.966, 9.235, 8.817], [0.256, 5.11, 8.193], [4.133, 8.074, 12.02], [10.344, 5.408, 11.382], [3.306, 9.262, 6.326], [1.08, 8.978, 10.557], [5.401, 10.44, 9.836], [8.444, 2.309, 6.38], [2.528, 6.983, 24.022], [2.555, 6.09, 20.396], [2.524, 1.734, 24.025], [0.937, 8.834, 18.895], [6.026, 9.424, 24.08], [1.038, 6.144, 18.334], [4.273, 1.774, 22.07], [3.866, 8.766, 19.377], [9.526, 5.612, 22.55], [4.276, 3.027, 23.654], [0.777, 8.276, 23.652], [1.616, 2.582, 16.64], [7.775, 8.276, 23.652], [4.256, 0.661, 18.432], [0.559, 7.105, 20.004], [4.167, 3.361, 18.401], [7.775, 1.776, 22.07], [0.776, 3.026, 23.653], [0.94, 2.046, 19.9], [2.526, 9.424, 24.084], [9.404, 8.365, 20.233], [0.777, 4.498, 22.264], [0.772, 1.775, 22.068], [2.526, 4.175, 24.082], [9.524, 6.98, 24.022], [7.773, 7.026, 22.067], [1.299, 1.075, 18.12], [2.522, 10.003, 18.548], [6.024, 6.983, 24.022], [9.526, 4.172, 24.075], [0.786, 3.459, 18.434], [2.528, 0.362, 22.555], [9.434, 9.689, 18.584], [6.026, 1.734, 24.025], [6.026, 5.612, 22.551], [2.908, 1.426, 15.546], [9.546, 5.797, 20.4], [7.907, 6.943, 19.686], [4.218, 2.06, 19.956], [7.775, 9.749, 22.264], [6.026, 0.363, 22.554], [9.526, 9.42, 24.076], [6.026, 4.174, 24.079], [7.578, 1.748, 19.877], [4.274, 7.024, 22.065], [6.244, 8.158, 19.814], [2.525, 3.278, 20.282], [7.594, 10.67, 18.564], [6.059, 5.697, 20.368], [4.276, 4.497, 22.265], [4.275, 8.274, 23.652], [4.288, 5.926, 18.306], [10.579, 2.632, 15.564], [7.776, 3.027, 23.653], [5.757, 9.767, 18.759], [6.021, 4.374, 18.593], [4.276, 9.747, 22.266], [7.641, 3.006, 18.38], [2.494, 4.721, 18.671], [4.475, 6.999, 19.982], [9.527, 0.362, 22.552], [0.78, 9.748, 22.266], [2.526, 5.612, 22.552], [7.775, 4.499, 22.263], [5.914, 0.561, 20.43], [9.903, 9.874, 16.685], [5.623, 1.278, 16.125], [9.584, 1.006, 20.14], [2.48, 4.394, 16.568], [9.526, 1.73, 24.025], [0.775, 7.023, 22.068], [7.482, 5.686, 18.165], [5.956, 4.29, 16.323], [6.916, 2.83, 13.985], [4.293, 10.254, 15.548], [10.036, 8.056, 13.993], [2.106, 7.458, 14.151], [7.808, 8.748, 15.506], [4.085, 6.311, 15.487], [5.546, 8.226, 14.216], [0.741, 7.668, 16.375], [5.969, 3.06, 20.212], [8.436, 8.068, 17.982], [5.093, 2.951, 15.044], [2.782, 9.31, 16.67], [5.537, 9.167, 16.85], [10.412, 0.449, 14.258], [3.464, 0.557, 11.794], [8.666, 4.055, 16.381], [2.452, 0.644, 20.398]]}, "run_times": ["melt and quench of 2 cells with the learned potential PET-MAD, 64 runs (162 atoms): 1,970 to 12,846 s each on 4 vCPUs (AMD EPYC, Intel Xeon).", "r²SCAN relaxation, 128 runs (162 atoms): 371 to 2,532 s each on 16 vCPUs (AMD EPYC, Intel Xeon).", "HSE06 single point, 4 runs (162 atoms): 584 to 1,464 s each on 16 vCPUs (AMD EPYC, Intel Xeon)."]}